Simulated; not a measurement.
{"series": "Selective deposition: a layer of Hhfac [hexafluoroacetylacetone (enol)] on each surface", "what_changes": "the surface", "about": "These values are gathered from the members' own records, and the series may have further members that aren't given here. A pair of members is compared in the methods that have both. The methods disagree on it if two put it in opposite orders, each by more than any stated margin, and it's otherwise too close to tell if one is within that margin. Signs are counted likewise. A percentage is null where the mean size is within the margin. Agreement between methods doesn't show that they're right.", "quantities": [{"quantity": "the energy of adding the first molecule, in eV", "methods_and_checks": [{"for": ["amorphous Al₂O₃ with 7.2 OH per nm²", "amorphous HfO₂ with 6.7 OH per nm²", "amorphous SiO₂ with 4.1 OH per nm²", "amorphous Si₃N₄ with 4.3 NH₂ and 4.3 NH per nm²", "methylated amorphous SiO₂ (a model of SiOCH), with 2.8 Si–CH₃ and 1.4 OH per nm²"], "about": "Plane-wave PAW DFT on slabs in the DFT code, with no zero-point terms. Learned potentials proposed the packings, r²SCAN+rVV10 relaxed them, and any other method is a single point on those. Each energy is that of its own equation, and the full layer is by our own criterion. A lower packing may exist. This method's transition states missed our check against measurements: r²SCAN+rVV10 put 18 of 19, mostly of small molecules on silicon and metals, lower against the gas than experiments do, and was off by 0.38 eV on average (76% of their mean size, or 3.7 decades in a rate at 250 °C), and rev-vdW-DF2 by 0.30 eV (59%). A second check judged r²SCAN+rVV10's mean errors by pass marks that we fixed beforehand. Its measurements are mostly of small molecules, and its desorptions mostly of weakly bound ones, near 200 K. The 55 free-energy barriers to desorption from metals were 22% off, mostly too high, which passes, but is no better than guessing one value for all (rev-vdW-DF2 was 30% off, mostly too low, and misses). Without Au and Ag r²SCAN+rVV10's error is 32%, which would miss. The 31 on bare oxides and graphite were 18% off, which passes (rev-vdW-DF2 was 29% off, and misses). The 20 prefactors of desorption were 1.5 decades off, mostly too high, which only just passes, but is no better than guessing one value for all. The 16 free-energy barriers to a first reaction on metals were 26% off, mostly too low, which misses (rev-vdW-DF2 was 26% off, mostly too low, and misses). The 14 free-energy barriers to a layer's decomposition on metals were 51% off, mostly too high, which misses, and is no better than guessing one value for all (rev-vdW-DF2 was 50% off, and misses). The worst was four times too high, in a perfect layer that left its fragments no free site, and 3 more layers gave no value. The 10 chances that a precursor reacts at a collision were 4.2 decades off, too high in 8, which misses, and is no better than guessing one value for all (rev-vdW-DF2 was 4.0 decades off, too high in 8, and misses). About half of those references are our estimates from the dose that saturates a face, whereas the calculation is for its best site. The 12 chances that H₂ or CH₄ reacts at a collision with a metal were 1.6 decades off, too high in 12, which passes (rev-vdW-DF2 was 1.0 decades off, too high in 10, and passes). The 43 full layers' densities were 27% off, which misses. On metals the outcome was right for 42 of 43 molecules that react on heating, and 18 of 27 that leave whole, which misses. Another 5 of its slowest cases hadn't ended. No rate was checked for a precursor of Mo, Ru or Hf, on a native oxide, or for any precursor on a layer. These are calculated steps on ideal slabs, and no forecast of whether or where a film grows, even where the methods agree. A rule that we built on such steps called 22 of 50 published cases of selective deposition rightly (44%), where always saying “no selectivity” gets 25."}, {"for": ["bare Cu(111)", "bare Mo(110)", "bare Ru(0001)", "bare TiN(100)", "bare W(110)"], "about": "Plane-wave PAW DFT on slabs in the DFT code, with no zero-point terms. Learned potentials proposed the packings, r²SCAN+rVV10 relaxed them, and any other method is a single point on those. Each energy is that of its own equation, and the full layer is by our own criterion. A lower packing may exist. This method's transition states missed our check against measurements: r²SCAN+rVV10 put 18 of 19, mostly of small molecules on silicon and metals, lower against the gas than experiments do, and was off by 0.38 eV on average (76% of their mean size, or 3.7 decades in a rate at 250 °C), and rev-vdW-DF2 by 0.30 eV (59%). A second check judged r²SCAN+rVV10's mean errors by pass marks that we fixed beforehand. Its measurements are mostly of small molecules, and its desorptions mostly of weakly bound ones, near 200 K. The 55 free-energy barriers to desorption from metals were 22% off, mostly too high, which passes, but is no better than guessing one value for all (rev-vdW-DF2 was 30% off, mostly too low, and misses). Without Au and Ag r²SCAN+rVV10's error is 32%, which would miss. The 31 on bare oxides and graphite were 18% off, which passes (rev-vdW-DF2 was 29% off, and misses). The 20 prefactors of desorption were 1.5 decades off, mostly too high, which only just passes, but is no better than guessing one value for all. The 16 free-energy barriers to a first reaction on metals were 26% off, mostly too low, which misses (rev-vdW-DF2 was 26% off, mostly too low, and misses). The 14 free-energy barriers to a layer's decomposition on metals were 51% off, mostly too high, which misses, and is no better than guessing one value for all (rev-vdW-DF2 was 50% off, and misses). The worst was four times too high, in a perfect layer that left its fragments no free site, and 3 more layers gave no value. The 10 chances that a precursor reacts at a collision were 4.2 decades off, too high in 8, which misses, and is no better than guessing one value for all (rev-vdW-DF2 was 4.0 decades off, too high in 8, and misses). About half of those references are our estimates from the dose that saturates a face, whereas the calculation is for its best site. The 12 chances that H₂ or CH₄ reacts at a collision with a metal were 1.6 decades off, too high in 12, which passes (rev-vdW-DF2 was 1.0 decades off, too high in 10, and passes). The 43 full layers' densities were 27% off, which misses. On metals the outcome was right for 42 of 43 molecules that react on heating, and 18 of 27 that leave whole, which misses. Another 5 of its slowest cases hadn't ended. No rate was checked for a precursor of Mo, Ru or Hf, on a native oxide, or for any precursor on a layer. The agreement is also counted without RPBE, for lack of a dispersion term. These are calculated steps on ideal slabs, and no forecast of whether or where a film grows, even where the methods agree. A rule that we built on such steps called 22 of 50 published cases of selective deposition rightly (44%), where always saying “no selectivity” gets 25."}], "members": [{"member": "amorphous Al₂O₃ with 7.2 OH per nm²", "note": "Hhfac + OH* → C₅HO₂F₆* + H₂O, up to 2.7 per nm².", "r²SCAN+rVV10": -0.92, "rev-vdW-DF2": -0.71, "optB88-vdW": -0.99, "HSE06-D3(BJ)": -0.87, "ωB97M-V": -0.99}, {"member": "amorphous HfO₂ with 6.7 OH per nm²", "note": "Hhfac + OH* → C₅HO₂F₆* + H₂O, up to 2.5 per nm².", "r²SCAN+rVV10": -0.91, "rev-vdW-DF2": -0.68, "optB88-vdW": -0.91, "HSE06-D3(BJ)": -0.87, "ωB97M-V": -0.96}, {"member": "amorphous SiO₂ with 4.1 OH per nm²", "note": "Hhfac + OH* → C₅HO₂F₆* + H₂O, up to 2.8 per nm². Its own record lists a doubt.", "r²SCAN+rVV10": 0.0, "rev-vdW-DF2": 0.1, "optB88-vdW": -0.19, "HSE06-D3(BJ)": 0.01, "ωB97M-V": -0.12}, {"member": "amorphous Si₃N₄ with 4.3 NH₂ and 4.3 NH per nm²", "note": "Hhfac + NH₂* → C₅HO₂F₆* + NH₃, up to 1.7 per nm².", "r²SCAN+rVV10": -0.68, "rev-vdW-DF2": -0.58, "optB88-vdW": -0.8, "HSE06-D3(BJ)": -0.65, "ωB97M-V": -0.82}, {"member": "bare Cu(111)", "note": "Hhfac → C₅HO₂F₆* + ½ H₂ (scission of its O–H bond), up to 2.7 per nm².", "r²SCAN+rVV10": -0.8, "rev-vdW-DF2": -0.25, "optB88-vdW": -0.47, "RPBE": 1.11}, {"member": "bare Mo(110)", "note": "Hhfac → C₅HO₂F₆* + ½ H₂ (scission of its O–H bond), up to 2.6 per nm². Its own record lists a doubt.", "r²SCAN+rVV10": -4.28, "rev-vdW-DF2": -3.86, "optB88-vdW": -3.94, "RPBE": -1.78}, {"member": "bare Ru(0001)", "note": "Hhfac → C₅HO₂F₆* + ½ H₂ (scission of its O–H bond), up to 2.5 per nm².", "r²SCAN+rVV10": -2.53, "rev-vdW-DF2": -2.0, "optB88-vdW": -2.07, "RPBE": 0.12}, {"member": "bare TiN(100)", "note": "Hhfac → C₅HO₂F₆* + ½ H₂ (scission of its O–H bond at the face's N), up to 2.8 per nm². Its own record lists a doubt.", "r²SCAN+rVV10": -3.35, "rev-vdW-DF2": -2.62, "optB88-vdW": -3.01, "RPBE": -0.59}, {"member": "bare W(110)", "note": "Hhfac → C₅HO₂F₆* + ½ H₂ (scission of its O–H bond), up to 2.0 per nm².", "r²SCAN+rVV10": -4.16, "rev-vdW-DF2": -3.62, "optB88-vdW": -3.68, "RPBE": -1.55}, {"member": "methylated amorphous SiO₂ (a model of SiOCH), with 2.8 Si–CH₃ and 1.4 OH per nm²", "note": "Hhfac + OH* → C₅HO₂F₆* + H₂O, up to 0.7 per nm². Its own record lists a doubt.", "r²SCAN+rVV10": 0.1, "rev-vdW-DF2": 0.21, "optB88-vdW": -0.06, "HSE06-D3(BJ)": 0.13, "ωB97M-V": -0.07}], "agreement": {"margin": 0.03, "all methods but RPBE": {"on_each_member's_sign": {"agree": 8, "disagree": 2}, "on_each_pair's_order": {"agree": 43, "disagree": 1, "too_close_to_tell": 1}}, "all methods": {"on_each_member's_sign": {"agree": 6, "disagree": 4}, "on_each_pair's_order": {"agree": 43, "disagree": 1, "too_close_to_tell": 1}}, "rev-vdW-DF2 against r²SCAN+rVV10": {"on_each_member's_sign": {"agree": 9, "disagree": 0, "too_close_to_tell": 1}, "on_each_pair's_order": {"agree": 43, "disagree": 1, "too_close_to_tell": 1}, "mean_difference": 0.352, "mean_absolute_difference_as_percent_of_the_mean_size": 19.9, "mean_absolute_difference_in_changes_between_members_as_percent_of_their_mean_size": 13.9}, "optB88-vdW against r²SCAN+rVV10": {"on_each_member's_sign": {"agree": 8, "disagree": 1, "too_close_to_tell": 1}, "on_each_pair's_order": {"agree": 43, "disagree": 1, "too_close_to_tell": 1}, "mean_difference": 0.141, "mean_absolute_difference_as_percent_of_the_mean_size": 14.0, "mean_absolute_difference_in_changes_between_members_as_percent_of_their_mean_size": 16.3}, "HSE06-D3(BJ) against r²SCAN+rVV10": {"on_each_member's_sign": {"agree": 4, "disagree": 0, "too_close_to_tell": 1}, "on_each_pair's_order": {"agree": 9, "disagree": 0, "too_close_to_tell": 1}, "mean_difference": 0.032, "mean_absolute_difference_as_percent_of_the_mean_size": 6.1, "mean_absolute_difference_in_changes_between_members_as_percent_of_their_mean_size": 3.1}, "ωB97M-V against r²SCAN+rVV10": {"on_each_member's_sign": {"agree": 3, "disagree": 1, "too_close_to_tell": 1}, "on_each_pair's_order": {"agree": 9, "disagree": 0, "too_close_to_tell": 1}, "mean_difference": -0.11, "mean_absolute_difference_as_percent_of_the_mean_size": 21.1, "mean_absolute_difference_in_changes_between_members_as_percent_of_their_mean_size": 10.5}, "RPBE against r²SCAN+rVV10": {"on_each_member's_sign": {"agree": 3, "disagree": 2}, "on_each_pair's_order": {"agree": 10, "disagree": 0}, "mean_difference": 2.49, "mean_absolute_difference_as_percent_of_the_mean_size": 82.2, "mean_absolute_difference_in_changes_between_members_as_percent_of_their_mean_size": 21.5}}}, {"quantity": "the mean energy of adding a molecule, up to the full layer, in eV", "methods_and_checks": [{"for": ["amorphous Al₂O₃ with 7.2 OH per nm²", "amorphous HfO₂ with 6.7 OH per nm²", "amorphous SiO₂ with 4.1 OH per nm²", "amorphous Si₃N₄ with 4.3 NH₂ and 4.3 NH per nm²", "methylated amorphous SiO₂ (a model of SiOCH), with 2.8 Si–CH₃ and 1.4 OH per nm²"], "about": "Plane-wave PAW DFT on slabs in the DFT code, with no zero-point terms. Learned potentials proposed the packings, r²SCAN+rVV10 relaxed them, and any other method is a single point on those. Each energy is that of its own equation, and the full layer is by our own criterion. A lower packing may exist. This method's transition states missed our check against measurements: r²SCAN+rVV10 put 18 of 19, mostly of small molecules on silicon and metals, lower against the gas than experiments do, and was off by 0.38 eV on average (76% of their mean size, or 3.7 decades in a rate at 250 °C), and rev-vdW-DF2 by 0.30 eV (59%). A second check judged r²SCAN+rVV10's mean errors by pass marks that we fixed beforehand. Its measurements are mostly of small molecules, and its desorptions mostly of weakly bound ones, near 200 K. The 55 free-energy barriers to desorption from metals were 22% off, mostly too high, which passes, but is no better than guessing one value for all (rev-vdW-DF2 was 30% off, mostly too low, and misses). Without Au and Ag r²SCAN+rVV10's error is 32%, which would miss. The 31 on bare oxides and graphite were 18% off, which passes (rev-vdW-DF2 was 29% off, and misses). The 20 prefactors of desorption were 1.5 decades off, mostly too high, which only just passes, but is no better than guessing one value for all. The 16 free-energy barriers to a first reaction on metals were 26% off, mostly too low, which misses (rev-vdW-DF2 was 26% off, mostly too low, and misses). The 14 free-energy barriers to a layer's decomposition on metals were 51% off, mostly too high, which misses, and is no better than guessing one value for all (rev-vdW-DF2 was 50% off, and misses). The worst was four times too high, in a perfect layer that left its fragments no free site, and 3 more layers gave no value. The 10 chances that a precursor reacts at a collision were 4.2 decades off, too high in 8, which misses, and is no better than guessing one value for all (rev-vdW-DF2 was 4.0 decades off, too high in 8, and misses). About half of those references are our estimates from the dose that saturates a face, whereas the calculation is for its best site. The 12 chances that H₂ or CH₄ reacts at a collision with a metal were 1.6 decades off, too high in 12, which passes (rev-vdW-DF2 was 1.0 decades off, too high in 10, and passes). The 43 full layers' densities were 27% off, which misses. On metals the outcome was right for 42 of 43 molecules that react on heating, and 18 of 27 that leave whole, which misses. Another 5 of its slowest cases hadn't ended. No rate was checked for a precursor of Mo, Ru or Hf, on a native oxide, or for any precursor on a layer. These are calculated steps on ideal slabs, and no forecast of whether or where a film grows, even where the methods agree. A rule that we built on such steps called 22 of 50 published cases of selective deposition rightly (44%), where always saying “no selectivity” gets 25."}, {"for": ["bare Cu(111)", "bare Mo(110)", "bare Ru(0001)", "bare TiN(100)", "bare W(110)"], "about": "Plane-wave PAW DFT on slabs in the DFT code, with no zero-point terms. Learned potentials proposed the packings, r²SCAN+rVV10 relaxed them, and any other method is a single point on those. Each energy is that of its own equation, and the full layer is by our own criterion. A lower packing may exist. This method's transition states missed our check against measurements: r²SCAN+rVV10 put 18 of 19, mostly of small molecules on silicon and metals, lower against the gas than experiments do, and was off by 0.38 eV on average (76% of their mean size, or 3.7 decades in a rate at 250 °C), and rev-vdW-DF2 by 0.30 eV (59%). A second check judged r²SCAN+rVV10's mean errors by pass marks that we fixed beforehand. Its measurements are mostly of small molecules, and its desorptions mostly of weakly bound ones, near 200 K. The 55 free-energy barriers to desorption from metals were 22% off, mostly too high, which passes, but is no better than guessing one value for all (rev-vdW-DF2 was 30% off, mostly too low, and misses). Without Au and Ag r²SCAN+rVV10's error is 32%, which would miss. The 31 on bare oxides and graphite were 18% off, which passes (rev-vdW-DF2 was 29% off, and misses). The 20 prefactors of desorption were 1.5 decades off, mostly too high, which only just passes, but is no better than guessing one value for all. The 16 free-energy barriers to a first reaction on metals were 26% off, mostly too low, which misses (rev-vdW-DF2 was 26% off, mostly too low, and misses). The 14 free-energy barriers to a layer's decomposition on metals were 51% off, mostly too high, which misses, and is no better than guessing one value for all (rev-vdW-DF2 was 50% off, and misses). The worst was four times too high, in a perfect layer that left its fragments no free site, and 3 more layers gave no value. The 10 chances that a precursor reacts at a collision were 4.2 decades off, too high in 8, which misses, and is no better than guessing one value for all (rev-vdW-DF2 was 4.0 decades off, too high in 8, and misses). About half of those references are our estimates from the dose that saturates a face, whereas the calculation is for its best site. The 12 chances that H₂ or CH₄ reacts at a collision with a metal were 1.6 decades off, too high in 12, which passes (rev-vdW-DF2 was 1.0 decades off, too high in 10, and passes). The 43 full layers' densities were 27% off, which misses. On metals the outcome was right for 42 of 43 molecules that react on heating, and 18 of 27 that leave whole, which misses. Another 5 of its slowest cases hadn't ended. No rate was checked for a precursor of Mo, Ru or Hf, on a native oxide, or for any precursor on a layer. The agreement is also counted without RPBE, for lack of a dispersion term. These are calculated steps on ideal slabs, and no forecast of whether or where a film grows, even where the methods agree. A rule that we built on such steps called 22 of 50 published cases of selective deposition rightly (44%), where always saying “no selectivity” gets 25."}], "members": [{"member": "amorphous Al₂O₃ with 7.2 OH per nm²", "note": "Hhfac + OH* → C₅HO₂F₆* + H₂O, up to 2.7 per nm².", "r²SCAN+rVV10": -0.64, "rev-vdW-DF2": -0.43, "optB88-vdW": -0.75, "HSE06-D3(BJ)": -0.45, "ωB97M-V": -0.65}, {"member": "amorphous HfO₂ with 6.7 OH per nm²", "note": "Hhfac + OH* → C₅HO₂F₆* + H₂O, up to 2.5 per nm².", "r²SCAN+rVV10": -0.87, "rev-vdW-DF2": -0.62, "optB88-vdW": -0.93, "HSE06-D3(BJ)": -0.7, "ωB97M-V": -0.95}, {"member": "amorphous SiO₂ with 4.1 OH per nm²", "note": "Hhfac + OH* → C₅HO₂F₆* + H₂O, up to 2.8 per nm². Its own record lists a doubt.", "r²SCAN+rVV10": 0.23, "rev-vdW-DF2": 0.36, "optB88-vdW": 0.07, "HSE06-D3(BJ)": 0.34, "ωB97M-V": 0.1}, {"member": "amorphous Si₃N₄ with 4.3 NH₂ and 4.3 NH per nm²", "note": "Hhfac + NH₂* → C₅HO₂F₆* + NH₃, up to 1.7 per nm².", "r²SCAN+rVV10": -0.69, "rev-vdW-DF2": -0.56, "optB88-vdW": -0.84, "HSE06-D3(BJ)": -0.58, "ωB97M-V": -0.83}, {"member": "bare Cu(111)", "note": "Hhfac → C₅HO₂F₆* + ½ H₂ (scission of its O–H bond), up to 2.7 per nm².", "r²SCAN+rVV10": -0.97, "rev-vdW-DF2": -0.42, "optB88-vdW": -0.77, "RPBE": 1.25}, {"member": "bare Mo(110)", "note": "Hhfac → C₅HO₂F₆* + ½ H₂ (scission of its O–H bond), up to 2.6 per nm². Its own record lists a doubt.", "r²SCAN+rVV10": -3.83, "rev-vdW-DF2": -3.34, "optB88-vdW": -3.53, "RPBE": -1.01}, {"member": "bare Ru(0001)", "note": "Hhfac → C₅HO₂F₆* + ½ H₂ (scission of its O–H bond), up to 2.5 per nm².", "r²SCAN+rVV10": -2.23, "rev-vdW-DF2": -1.65, "optB88-vdW": -1.83, "RPBE": 0.68}, {"member": "bare TiN(100)", "note": "Hhfac → C₅HO₂F₆* + ½ H₂ (scission of its O–H bond at the face's N), up to 2.8 per nm². Its own record lists a doubt.", "r²SCAN+rVV10": -2.81, "rev-vdW-DF2": -2.29, "optB88-vdW": -2.74, "RPBE": -0.56}, {"member": "bare W(110)", "note": "Hhfac → C₅HO₂F₆* + ½ H₂ (scission of its O–H bond), up to 2.0 per nm².", "r²SCAN+rVV10": -4.3, "rev-vdW-DF2": -3.72, "optB88-vdW": -3.83, "RPBE": -1.43}, {"member": "methylated amorphous SiO₂ (a model of SiOCH), with 2.8 Si–CH₃ and 1.4 OH per nm²", "note": "Hhfac + OH* → C₅HO₂F₆* + H₂O, up to 0.7 per nm². Its own record lists a doubt.", "r²SCAN+rVV10": 0.1, "rev-vdW-DF2": 0.21, "optB88-vdW": -0.06, "HSE06-D3(BJ)": 0.13, "ωB97M-V": -0.07}], "agreement": {"margin": 0.03, "all methods but RPBE": {"on_each_member's_sign": {"agree": 9, "disagree": 1}, "on_each_pair's_order": {"agree": 42, "disagree": 2, "too_close_to_tell": 1}}, "all methods": {"on_each_member's_sign": {"agree": 7, "disagree": 3}, "on_each_pair's_order": {"agree": 42, "disagree": 2, "too_close_to_tell": 1}}, "rev-vdW-DF2 against r²SCAN+rVV10": {"on_each_member's_sign": {"agree": 10, "disagree": 0}, "on_each_pair's_order": {"agree": 42, "disagree": 2, "too_close_to_tell": 1}, "mean_difference": 0.355, "mean_absolute_difference_as_percent_of_the_mean_size": 21.3, "mean_absolute_difference_in_changes_between_members_as_percent_of_their_mean_size": 12.7}, "optB88-vdW against r²SCAN+rVV10": {"on_each_member's_sign": {"agree": 9, "disagree": 1}, "on_each_pair's_order": {"agree": 42, "disagree": 2, "too_close_to_tell": 1}, "mean_difference": 0.08, "mean_absolute_difference_as_percent_of_the_mean_size": 12.5, "mean_absolute_difference_in_changes_between_members_as_percent_of_their_mean_size": 15.4}, "HSE06-D3(BJ) against r²SCAN+rVV10": {"on_each_member's_sign": {"agree": 5, "disagree": 0}, "on_each_pair's_order": {"agree": 10, "disagree": 0}, "mean_difference": 0.122, "mean_absolute_difference_as_percent_of_the_mean_size": 24.1, "mean_absolute_difference_in_changes_between_members_as_percent_of_their_mean_size": 12.7}, "ωB97M-V against r²SCAN+rVV10": {"on_each_member's_sign": {"agree": 4, "disagree": 1}, "on_each_pair's_order": {"agree": 10, "disagree": 0}, "mean_difference": -0.106, "mean_absolute_difference_as_percent_of_the_mean_size": 20.9, "mean_absolute_difference_in_changes_between_members_as_percent_of_their_mean_size": 12.7}, "RPBE against r²SCAN+rVV10": {"on_each_member's_sign": {"agree": 3, "disagree": 2}, "on_each_pair's_order": {"agree": 10, "disagree": 0}, "mean_difference": 2.61, "mean_absolute_difference_as_percent_of_the_mean_size": 92.4, "mean_absolute_difference_in_changes_between_members_as_percent_of_their_mean_size": 24.2}}}]}